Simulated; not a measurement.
{"formula": "NaTlMg2F6", "space_group": "P4/mmm", "property": "orbital make-up of the electronic states", "method": {"name": "r²SCAN, with Löwdin's projections of the states", "program": "our DFT code", "known_error": "In our tests on 61 crystals, our DFT code and VASP agreed within 0.05 eV on a centre and 1 point on a share nine times in ten, but another choice of orbitals often changes a share by 10 to 60% of itself, and typically moves a centre by 0.1 eV, or by 0.3 for an early metal's d and 0.7 for a metal's p."}, "notes": ["Our DFT code projects the states on free atoms' orbitals, made orthogonal by Löwdin's method, and our own script averages over energy, so counts and shares are approximate.", "A shell's centre is the mean energy of the middle 80% of its filled states, over all its element's atoms, and its marks are the means around their 10% and 90% points. Its count includes its share of the bonds, so a formally empty shell has one too.", "What a shell has below the lowest energy that is counted, as in the 2s bands of N, O and F, is left out, so its count can be short.", "Energies are from the valence-band top, and states are counted down to −12 eV, or −17 for Tl 6s. A shell may have gaps between its marks, so its centre is a mean and needn't be a level. Weight in a distant band can pull a mark far out, and the centre too.", "The shares of the highest filled and the lowest empty state are means over any states that are degenerate with them. Those within 0.3 eV can differ, since a flatter band nearby can outweigh that state.", "The rest of the states lies in shells that aren't named, such as most elements' outer s, or in no orbital, as between the atoms. Most metals' empty p shells aren't projected on, so their neighbours' counts and shares take in part of that weight.", "These states are calculated without spin–orbit coupling, which would split Tl 6p.", "The remaining notes are on the crystal's structure and ground state.", "Without spin–orbit coupling, the gap in r²SCAN of a halide of Tl or Pb is typically about 10% too narrow.", "With spin–orbit coupling a gap in r²SCAN is usually too narrow, so it needn't be nearer the real one than the gap without."], "structure": {"cell": {"a": 3.984, "c": 7.974}, "sites": [["Na", "1a", 0, 0, 0], ["Tl", "1b", 0, 0, 0.5], ["Mg", "2h", 0.5, 0.5, 0.2424], ["F", "1c", 0.5, 0.5, 0], ["F", "1d", 0.5, 0.5, 0.5], ["F", "4i", 0, 0.5, 0.2342]], "relaxed_in": "r²SCAN", "starting_structure": "a calculated one, made by putting other elements into a structure from the Materials Project or the Crystallography Open Database and relaxing it with the learned potential PET-OMat"}, "values": {"filled_shells": {"Tl 6s": {"electrons_per_atom": 1.9, "centre_eV": -2.07, "lower_mark_eV": -5.2, "upper_mark_eV": -0.2}, "Tl 6p": {"electrons_per_atom": 0.5, "centre_eV": -3.77, "lower_mark_eV": -4.7, "upper_mark_eV": -2.4}, "F 2p": {"electrons_per_atom": 5.8, "centre_eV": -3.24, "lower_mark_eV": -4.7, "upper_mark_eV": -2.2}}, "shares_within_0.3_eV_of_the_valence_band_top_percent": {"Tl 6s": 59, "F 2p": 39, "Tl 6p": 1, "the rest": 1}, "shares_within_0.3_eV_of_the_conduction_band_bottom_percent": {"Tl 6p": 73, "F 2p": 8, "Tl 6s": 1, "the rest": 18}, "shares_of_the_highest_filled_state_percent": {"Tl 6s": 59, "F 2p": 40, "the rest": 1}, "shares_of_the_lowest_empty_state_percent": {"Tl 6p": 78, "F 2p": 8, "the rest": 14}}, "ground_state": {"method": "r²SCAN", "program": "our DFT code", "energy_above_hull_meV_per_atom": 27, "magnetic_order": "none"}, "run_times": {"this_property": ["Our DFT code, r²SCAN single point with density of states (10 atoms, 196 k-points, 1,372-point k-mesh for the density of states): 4 s on 16 vCPUs (AMD EPYC)."]}}